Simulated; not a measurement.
{"molecule": "InCl2(NiPr2)", "what": "The cross section and rate for the ionisation of dichloro(diisopropylamido)indium by electrons, with its polarisability, in the gas", "formula": "C6H14Cl2InN", "ligands": {"NiPr2": "diisopropylamido"}, "about": "Each species is calculated as one molecule in vacuum, in its lowest form found. Molecules are chosen to fill series, and some have never been made.", "series": ["The ions of MCl2(NiPr2), in the gas", "The ions of In(NiPr2)X2, in the gas", "The ions of InCl2X, in the gas"], "method": {"structure": "The lowest form found of the neutral, a singlet, from starts that the learned potential OrbMol-v2 proposed. It was relaxed in ωB97X-D3(BJ), in PySCF.", "cross_section": "The binary-encounter-Bethe (BEB) model of Kim and Rudd (Phys. Rev. A 50, 3954), a formula with no fitted constant, on the binding and kinetic energies of Hartree–Fock orbitals from PySCF 2.15.1. Those are in def2-TZVP. The level with the largest share (99%) of the orbital that ωB97X-D3(BJ)'s ion lacks is moved to ωB97M-V's vertical ionisation energy, as is any that lies above that, and the others keep Hartree–Fock's energies, which are often too deep. The rates depend strongly on those levels, so they're rougher than the peak. It's the total over all the ions that a collision gives, but leaves out excitation followed by autoionisation. Orbitals of like energies are listed together. Atoms beyond Ne have that basis uncontracted, and SBKJC core potentials, after Huo and Kim (Chem. Phys. Lett. 319, 576). Ionisation from those cores is left out.", "on_G₀W₀'s_levels": "The same sum, on ωB97X-D3(BJ)'s orbitals in that basis, with their binding energies from PySCF's G₀W₀ (density-fitted, by analytic continuation), and with no level moved. Each estimates a band of the photoelectron spectrum, without spin–orbit coupling, though beyond about 20 eV a real band often breaks up into satellites. Levels that DFT puts deeper than 40 eV only keep DFT's energies, and are marked so. A level's make-up is Löwdin's, in the free atoms' orbitals.", "dipole_and_polarisability": "ωB97M-V without its VV10 term, in PySCF, with all electrons in x2c-TZVPPall and diffuse functions. The polarisability is the electronic part alone, from the dipole in small static fields."}, "checks_against_measurements": ["On 13 measured peak cross sections of main-group molecules (etchants, CO2 and halides of Si, Ga, Ge and Sn), BEB on Hartree–Fock's levels is off by a mean of 1.54 Å² (20.6%), and it misses the limits that were set beforehand (20% in values, 50% in their differences, and 85% of those with the right sign). Its mean signed error is -9.8%, and its largest is 3.71 Å². Its differences between related molecules are 38% off, and 10 of the 11 that are clearly not zero have the right sign. On those 13, BEB on G₀W₀'s levels is off by 22.7%, and misses the limits too. On 7 more (alcohols, oxides of nitrogen and C2H2), which are too few to judge, the two are off by 12.5% and 20.6%, or 16.1% and 19.5% with a rough value for SiMe4.", "The rates, and the cross sections away from the peak, aren't checked.", "On 240 measured photoelectron bands up to 20 eV, of 50 small closed-shell molecules with no metal (matched in order), G₀W₀ is off by a mean of 0.24 eV (1.6%) and at most 1.0 eV, which passes the limit of 3% that was set beforehand. On 58 measured first bands of closed shells, many with heavy atoms, G₀W₀ is off by a mean of 0.15 eV (1.3%) and at most 0.5 eV, which passes the limit of 3% that was set beforehand. Radicals' aren't checked.", "On 16 measured polarisabilities (of hydrides, halides, three metallocenes and OsO4), ωB97M-V is off by a mean of 0.31 Å³ (3.6%), which passes the limit of 6% that was set beforehand, as do its trends. It had no case like this one, so this counts as unchecked."], "vertical_ionisation_energy_eV": {"ωB97M-V": 8.21, "PBE0-D3(BJ)": 8.02, "r²SCAN-D4": 7.94, "B2GP-PLYP-D3(BJ)": 8.22}, "Hartree–Fock_orbitals_[binding_eV,kinetic_eV,electrons]": [[9.7, 45.2, 2, "moved to the ionisation energy"], [11.7, 34.4, 2], [11.9, 25.7, 2], [12.2, 23.7, 2], [12.5, 23.6, 2], [12.8, 31.4, 2], [13.0, 28.7, 4], [13.3, 32.2, 2], [13.9, 32.2, 4], [14.2, 29.8, 2], [14.9, 26.5, 4], [15.4, 27.1, 4], [15.6, 28.8, 2], [16.2, 27.5, 2], [16.7, 28.7, 2], [17.5, 28.2, 2], [18.0, 27.5, 2], [21.2, 34.1, 2], [22.0, 37.7, 2], [25.6, 35.1, 4], [26.7, 48.0, 2], [27.6, 59.9, 2], [28.2, 58.8, 2], [29.2, 80.8, 4], [29.3, 113.3, 4], [30.2, 77.1, 4], [33.0, 47.4, 2], [98.7, 89.6, 6], [145.9, 59.7, 2], [305.9, 435.9, 12], [423.1, 601.9, 2]], "BEB_cross_section_Å²": {"10 eV": 0.306, "12 eV": 0.672, "15 eV": 2.9, "20 eV": 8.85, "30 eV": 17.5, "50 eV": 25.1, "70 eV": 26.9, "100 eV": 26.3, "200 eV": 21.1, "500 eV": 12.5, "1000 eV": 7.65}, "its_peak": {"eV": 76, "Å²": 26.9}, "BEB_rate_coefficient_for_Maxwellian_electrons_m³_per_s": {"kT = 2 eV": {"value": 5.6e-16, "with_the_methods'_highest_and_lowest_ionisation_energies": [5.6e-16, 6.3e-16]}, "kT = 3 eV": {"value": 4.6e-15, "with_the_methods'_highest_and_lowest_ionisation_energies": [4.5e-15, 4.8e-15]}, "kT = 5 eV": {"value": 3.1e-14, "with_the_methods'_highest_and_lowest_ionisation_energies": [3.1e-14, 3.2e-14]}, "kT = 10 eV": {"value": 1.7e-13, "with_the_methods'_highest_and_lowest_ionisation_energies": [1.7e-13, 1.8e-13]}}, "on_G₀W₀'s_levels": {"G₀W₀_levels_[binding_eV,kinetic_eV,electrons,make-up]": [[8.5, 46.3, 2, "68% N 2p"], [10.9, 34.1, 2, "56% Cl 3p"], [11.2, 26.3, 2, "92% Cl 3p"], [11.4, 24.2, 2, "98% Cl 3p"], [11.7, 24.0, 2, "82% Cl 3p"], [11.9, 33.1, 2, "41% C 2p, 33% Cl 3p"], [12.0, 28.8, 2, "49% Cl 3p, 20% C 2p"], [12.3, 30.9, 2, "41% Cl 3p, 34% C 2p"], [12.4, 30.8, 2, "46% C 2p, 28% Cl 3p"], [12.9, 32.9, 4, "53% C 2p, 32% H 1s"], [13.3, 31.5, 2, "46% C 2p, 27% H 1s"], [14.0, 27.1, 4, "56% C 2p, 36% H 1s"], [14.4, 29.0, 4, "59% C 2p, 29% H 1s"], [14.5, 26.8, 2, "32% Cl 3p, 23% C 2p"], [15.0, 28.2, 2, "65% C 2p, 25% H 1s"], [15.4, 29.1, 2, "60% C 2p, 21% H 1s"], [16.1, 29.4, 2, "63% C 2p, 21% H 1s"], [16.6, 28.2, 2, "60% C 2p, 20% H 1s"], [19.0, 34.5, 2, "35% C 2p, 24% H 1s"], [19.7, 39.0, 2, "33% C 2s, 28% H 1s"], [22.6, 36.1, 4, "48% C 2s, 32% H 1s"], [23.2, 51.4, 2, "32% C 2s, 20% H 1s"], [23.6, 71.1, 2, "47% In 4d, 44% Cl 3s"], [24.2, 76.9, 2, "55% In 4d, 38% Cl 3s"], [25.3, 36.8, 2, "56% C 2s"], [25.4, 104.2, 2, "81% In 4d"], [25.4, 120.1, 4, "98% In 4d"], [25.6, 59.0, 2, "47% Cl 3s, 45% In 4d"], [25.8, 62.8, 2, "49% In 4d, 42% Cl 3s"], [28.0, 47.4, 2, "36% N 2s, 31% C 2s"], [86.3, 89.8, 6, "100% In 4p", "DFT's"], [129.4, 60.4, 2, "99% In 4s", "DFT's"], [279.9, 435.5, 12, "99% C 1s", "DFT's"], [392.2, 601.4, 2, "100% N 1s", "DFT's"]], "BEB_cross_section_Å²": {"10 eV": 0.224, "12 eV": 0.838, "15 eV": 4.11, "20 eV": 11.0, "30 eV": 20.8, "50 eV": 28.8, "70 eV": 30.4, "100 eV": 29.6, "200 eV": 23.5, "500 eV": 13.8, "1000 eV": 8.42}, "its_peak": {"eV": 74, "Å²": 30.5}, "BEB_rate_coefficient_for_Maxwellian_electrons_m³_per_s": {"kT = 2 eV": 6.8e-16, "kT = 3 eV": 5.7e-15, "kT = 5 eV": 3.9e-14, "kT = 10 eV": 2.1e-13}, "agreement": "Its first level, at 8.54 eV, is 4% above ωB97M-V's vertical ionisation energy. Its peak is 13% above that on Hartree–Fock's levels, and its rate at kT = 3 eV is 26% above theirs."}, "in_ωB97M-V": {"dipole_moment_D": 4.06, "mean_polarisability_Å³": 21.6}, "atoms_in_ωB97X-D3(BJ)_Å": "In 0.000 0.000 0.000; Cl 1.203 0.984 -1.707; Cl 0.149 1.299 1.910; C -0.107 -3.460 -1.478; C -1.243 -2.452 -1.274; C -1.402 -1.544 -2.489; N -1.086 -1.665 -0.050; C -1.388 -2.343 1.218; C -0.139 -2.584 2.072; C -2.459 -1.577 1.999; H -0.276 -4.078 -2.375; H -0.013 -4.136 -0.615; H 0.852 -2.929 -1.603; H -2.188 -3.017 -1.159; H -1.635 -2.134 -3.388; H -2.217 -0.821 -2.331; H -0.475 -0.987 -2.702; H -1.805 -3.329 0.948; H -0.378 -3.161 2.979; H 0.295 -1.625 2.408; H 0.626 -3.134 1.503; H -2.731 -2.105 2.927; H -3.365 -1.452 1.387; H -2.091 -0.576 2.280", "run_times": ["ωB97X-D3(BJ) relaxations of a neutral species, with its vibrations, and its single points in four functionals and with spin–orbit coupling, and its ions at that structure, its Hartree–Fock orbitals and its dipole in small fields, in PySCF (24 atoms): 1,535 s on 16 vCPUs (AMD EPYC).", "ωB97X-D3(BJ) single points of a neutral and its cation, with the neutral's Hartree–Fock orbitals and G0W0 levels, in PySCF (24 atoms): 398 s on 16 vCPUs (Intel Xeon)."]}